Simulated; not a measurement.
{"formula": "TlAcUO6", "space_group": "P-31c", "property": "refractive index and optical absorption", "method": {"name": "r²SCAN by independent particles, moved to HSE06's gap, without excitons, local fields, phonons or spin–orbit coupling", "program": "dft", "known_error": "In our tests on 54 crystals with direct gaps over 1.2 eV, it missed the refractive index measured below the gap by 3% on average, while Abbe numbers were about a quarter too high, and absorption near the edge was often only half the measured."}, "notes": ["The onsets share the error of HSE06's gap. In our three tests on gaps that end in an empty f level, HSE06 without spin–orbit coupling lay 0 to 1.1 eV above the measured optical gap.", "The remaining notes are on the crystal's structure and ground state.", "Where empty 5f levels set the gap, that in r²SCAN can be far narrower than a hybrid functional's, and we haven't tested it against measurement.", "With spin–orbit coupling a gap in r²SCAN is usually too narrow, so it needn't be nearer the real one than the gap without."], "caution": "Some of these results are doubtful; see the notes after them.", "structure": {"cell": {"a": 5.692, "c": 10.792}, "sites": [["Tl", "2c", "1/3", "2/3", 0.25], ["Ac", "2b", 0, 0, 0], ["U", "2d", "2/3", "1/3", 0.25], ["O", "12i", 0.024, 0.3686, 0.6404]], "relaxed_in": "r²SCAN", "starting_structure": "a calculated one from the Alexandria database"}, "values": {"refractive_index_at_long_wavelengths": 2.05, "electronic_permittivity": 4.2, "refractive_index_at_589_nm": 2.11, "refractive_index_at_589_nm_by_polarisation": {"across c": 2.14, "along c": 2.05}, "birefringence_at_long_wavelengths": 0.083, "birefringence_at_589_nm": 0.093, "abbe_number": 23, "onset_of_direct_absorption_at_1_per_μm_eV": 3.69, "onset_above_band_gap_eV": 0.15, "onset_of_direct_absorption_at_10_per_μm_eV": 4.42, "direct_absorption_at_589_nm_per_μm": 0, "efficiency_of_an_ideal_solar_cell_0.5_μm_thick_by_direct_absorption_percent": 0.5}, "ground_state": {"method": "r²SCAN", "program": "dft", "energy_above_hull_meV_per_atom": 54, "magnetic_order": "none"}, "notes_on_the_results": {"notes": ["Every transition is moved up by 1.32 eV, which makes the least direct gap 3.59 eV, as in HSE06. The band gap in HSE06 is 3.55 eV, and without phonons nothing is absorbed between the two.", "The transition across r²SCAN's least direct gap, at Γ, is forbidden or nearly so: its Kane energy 2|p|²/m is under 0.01 eV. The first transition at that point whose mean Kane energy is 1 eV or more lies 1.89 eV higher.", "Up to 11 eV, the mean ε₂, smoothed by 0.1 eV, has peaks of 3.3 at 5.0 eV, 5.6 at 6.6 eV, 7.0 at 7.4 eV and 4.3 at 8.9 eV.", "With an empty 5f shell, the real absorption can begin far under HSE06's gap. UO₃'s begins about 1 eV under it (Wei et al., Chem. Sci. 16, 6744, 2025), and uranyl salts absorb from 2.5 eV (Skrodzki et al., Sci. Rep. 8, 11629, 2018), though our HSE06 gives UO₂F₂ a gap of 5.0 eV. If p, d or f levels of Tl and uranium form a band edge, spin–orbit coupling mixes them, which can brighten a weak or forbidden transition, though not one that parity forbids. r²SCAN misplaces the f levels of uranium, so the transitions from or to them are unreliable.", "Spin–orbit coupling, which is left out, narrows the least direct gap by 0.22 eV, and may move the onsets by as much."]}, "run_times": {"this_property": ["HSE06 single point with band energies (18 atoms, 48 k-points, bands at 2 k-points): 2.0 min on 32 vCPUs (Intel Xeon).", "r²SCAN single point with independent-particle optics, 2 runs (18 atoms, 75 k-points): 33 s (1 k-point for the optics, 76 empty bands) and 12 min (110 empty bands, k·p interpolation between the k-points) on 4 vCPUs (Intel Xeon).", "Together these used 1.9 vCPU-hours."]}}